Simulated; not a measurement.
{"formula": "Ba2MnInS5", "space_group": "Cmc2_1", "property": "altermagnetism and spin splitting", "method": {"name": "r²SCAN+rVV10", "program": "dft", "known_error": "Its classing of a given order agreed with a second analysis for all 137 antiferromagnets in our tests, so it is as sure as the calculated order and structure."}, "notes": ["The remaining notes are on the crystal's structure and ground state.", "Without a U, the gap in r²SCAN+rVV10 of a compound with moments on an open d shell can be several times too narrow.", "r²SCAN+rVV10 can choose the wrong magnetic order, or give one to a crystal that really has none."], "values": {"is_altermagnet": false, "largest_spin_moment_within_a_sphere_μB": 3.46, "best_other_order_less_best_altermagnet_meV_per_magnetic_atom": -75}, "structure": {"cell": {"a": 4.128, "b": 17.627, "c": 12.388}, "sites": [["Ba", "4a", 0, 0.1237, 0], ["Ba", "4a", 0, 0.1251, 0.3666], ["Mn", "4a", 0, 0.4375, 0.2475], ["In", "4a", 0, 0.2061, 0.6683], ["S", "4a", 0, 0.039, 0.6703], ["S", "4a", 0, 0.3063, 0.036], ["S", "4a", 0, 0.3115, 0.3165], ["S", "4a", 0, 0.3466, 0.6825], ["S", "4a", 0, 0.4953, 0.4066]], "relaxed_in": "r²SCAN+rVV10", "starting_structure": "a calculated one from the Alexandria database"}, "ground_state": {"method": "r²SCAN+rVV10", "program": "dft", "energy_above_hull_meV_per_atom": 83, "magnetic_order": "antiferromagnetic"}, "notes_on_the_results": {"notes": ["In the calculated order, spins are opposed in all of the Mn–Mn pairs at 4.13 Å. The real crystal's pattern can be another.", "It isn't an altermagnet, since a translation takes one spin's atoms to the other's, which makes the two spins' bands the same at every k-point. Of the orders that were searched, the best altermagnet lies 75 meV per Mn higher. That compares the best order of each sort on the structure and k-points of the search's rougher runs, and so leaves out what each gains by relaxing."]}}